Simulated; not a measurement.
{"formula": "WS2", "space_group": "P6_3/mmc", "property": "point defect", "of": {"defect": "F on S's site"}, "method": {"name": "DD-RSH-CAM supercell at one k-point, with the atoms relaxed from where r²SCAN+rVV10 left them after a search in PBEsol, and corrected for its size, with r²SCAN+rVV10's changes of energy in a larger supercell of 114 atoms", "program": "VASP 6.6.1, with our DFT code for the band gap and the permittivities, and pydefect 0.10.1 for the correction", "known_error": "Seventeen donors' levels were 0.19 eV from measured ones on average, but the six deeper than 0.1 eV were 0.4 off and the worst 1.7; those tests had no larger supercell and no relaxation in the hybrid."}, "notes": ["Charges from +1 to −1 were calculated, in a supercell of 54 atoms whose images lie 9.5 Å apart. There, at one mean-value k-point, away from Γ, VASP relaxed eight defect structures with PBEsol, and then, with r²SCAN+rVV10, the best at each charge that the defect held. A relaxation stops, often at its first step in the second functional, once it is predicted to gain under 4 meV more in the first or 8 meV in the second, and that gain is counted. One that runs out of steps may have up to 50 meV left. The size correction (after Kumagai and Oba) uses a static permittivity of 5.4 to 13.3 by axis.", "Only the nearest neighbours are listed, so longer bonds may be left out.", "The remaining notes are on the crystal's structure and ground state.", "The gap in r²SCAN+rVV10 is typically 20 to 30% too narrow, by our tests."], "structure": {"cell": {"a": 3.17, "c": 12.492}, "sites": [["W", "2c", "1/3", "2/3", 0.25], ["S", "4f", "1/3", "2/3", 0.6249]], "relaxed_in": "r²SCAN+rVV10", "starting_structure": "a measured one from the Crystallography Open Database"}, "values": {"host_band_gap_eV": 1.62, "stable_charges": [1, 0, -1], "transition_levels": [{"charges": "+1/0", "above_valence_band_eV": 0.66, "below_conduction_band_eV": 0.96}, {"charges": "0/-1", "above_valence_band_eV": 1.41, "below_conduction_band_eV": 0.21}], "capture_of_a_carrier": {"charge_before": 1, "captures": "electron", "zero_phonon_line_eV": 0.96, "relaxation_energy_eV": 0.5, "mean_phonon_energy_meV": 25, "huang_rhys_factor": 19.7, "classical_barrier_to_nonradiative_capture_eV": 0.1, "emission_peak_if_radiative_eV": 0.46, "emission_width_at_300_K_eV": 0.39}}, "ground_state": {"method": "r²SCAN+rVV10", "program": "our DFT code", "energy_above_hull_meV_per_atom": 0, "magnetic_order": "none"}, "notes_on_the_results": {"notes": ["VASP then relaxed the perfect cell and three of the defect's structures in DD-RSH-CAM, on the same lattice but without dispersion forces. The perfect cell's atoms moved by up to 0.02 Å, which gained 0.17 eV, and the defect's structures were given the same moves beforehand. The valence-band top is the perfect cell's highest level, moved by r²SCAN's step from its k-point to the true top. The gap of 1.62 eV is DD-RSH-CAM's by our DFT code on r²SCAN's structure, plus the 0.01 eV by which relaxing widened it at the cell's k-point. These values leave out spin–orbit coupling, which narrows the ground state's gap by 0.05 eV. DD-RSH-CAM's share of exact exchange falls from 100% at short range to 9% at long range, which is the inverse of the crystal's electronic permittivity, and is half way between at 0.3 Å. Where a band edge is made of d levels whose shell isn't full, DD-RSH-CAM's gap can be far too wide: by 1 to 3 eV in the monoxides from MnO to NiO (Liu et al., 2020, J. Phys.: Condens. Matter 32, 015502). In our tests it is 0.7 eV too wide in TiO₂, whose shell is empty, and in LiCoO₂, whose cobalt has no moment, it is 6.5 eV where HSE06 gives 4.2.", "With r²SCAN+rVV10, VASP also relaxed the states that are stable or nearly so in a larger supercell, of 114 atoms whose images lie 13.8 Å apart, and corrected them likewise. That changed their energies by −0.09 eV at +1, +0.02 eV at 0 and −0.08 eV at −1. DD-RSH-CAM wasn't run in that cell, and its energies at those charges are given the same changes. A still larger cell might move a level by up to as much again, either way.", "As the Fermi level rises through the gap, the defect's charge goes from +1 to 0, then −1. (+1/0) lies 0.66 eV above the valence-band top and 0.96 eV below the conduction-band bottom. (0/−1) lies 1.41 eV above the valence-band top and 0.21 eV below the conduction-band bottom.", "Counting from the valence-band top, the study from r²SCAN+rVV10's energies, in HSE06's gap of 1.6 eV, has (+1/0) at 0.76 eV; (0/−1) at 1.32 eV. That puts (+1/0) 0.81 eV and (0/−1) 0.26 eV below HSE06's conduction-band bottom.", "At a charge of +1, it has 3 W at 2.21 Å, where S had 3 W at 2.39 Å, and lies 0.3 Å off the site. At a charge of 0, with one unpaired electron and 77% of the atoms' spin on one W, it has 2 W at 2.14 Å, where S had 3 W at 2.39 Å, and lies 0.4 Å off the site. At a charge of −1, it has 2 W at 2.14 to 2.18 Å, where S had 3 W at 2.39 Å, and lies 0.5 Å off the site.", "The defect's own relaxation in DD-RSH-CAM gained 0.00 eV at +1, 0.01 eV at 0 and 0.01 eV at −1.", "At a charge of +1 the defect can capture an electron from the conduction-band bottom, which frees 0.96 eV. The atoms then move, by 3.0 amu^½ Å in mass-weighted distance, and give 0.50 eV to phonons, so the emission peaks at 0.46 eV. By the forces that set off that motion, the phonons' mean energy is 25 meV, and so the Huang–Rhys factor is 20. That makes the band 0.27 eV wide at half its height in the cold, and 0.39 eV at 300 K. The two states' parabolas cross 0.10 eV up, which is the classical barrier to capture without light. Any error in DD-RSH-CAM's gap passes into these energies. Stiff modes rule the phonons' mean energy, so the Huang–Rhys factor is a lower bound. This hybrid's light wasn't checked against measurement."]}, "run_times": {"this_property": ["Our DFT code, r²SCAN DFPT permittivity and Born charges with their ground state (6 atoms, 243 k-points, 243-point k-mesh for the density and further k-points of its own for the field's response): 30 s on 4 vCPUs (AMD EPYC).", "Our DFT code, RPA@r²SCAN dielectric matrix at one q-point with its ground state (6 atoms, 9 k-points, 976 empty bands, 150 eV screening cutoff): 7 s on 16 vCPUs (AMD EPYC).", "Our DFT code, DD-RSH-CAM single point (6 atoms, 243 k-points): 22 s on 16 vCPUs (AMD EPYC).", "Our DFT code, DD-RSH-CAM's screened stand-in single point with band energies (6 atoms, 243 k-points, bands at 4 k-points): 52 s on 16 vCPUs (AMD EPYC).", "Our DFT code, r²SCAN single point, 2 runs (6 atoms): 5 s (98 k-points) and 5 s (432 k-points) on 4 vCPUs (AMD EPYC).", "Our DFT code, r²SCAN single point with band energies, 4 runs (6 atoms): from 4 s (98 k-points, bands at 7 k-points) to 5 s (98 k-points, bands at 21 k-points) on 4 vCPUs (AMD EPYC), summing to 18 s.", "Our DFT code, HSE06 single point with band energies (6 atoms, 243 k-points, bands at 4 k-points): 33 s on 16 vCPUs (AMD EPYC).", "Our DFT code, r²SCAN DFPT Γ-point phonons, permittivity and Born charges with their ground state (6 atoms, 243 k-points, 243-point k-mesh for the density and further k-points of its own for the field's response): 18 s on 16 vCPUs (AMD EPYC).", "pydefect, finite-size charge corrections, 12 runs: 2 to 3 s each on 4 vCPUs (AMD EPYC), summing to 32 s.", "Its runs, timed or not, include those on the perfect crystal, and the semilocal search for the defect's structures."]}}